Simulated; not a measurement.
{"formula": "CaFe3Al9", "space_group": "C2/m", "property": "magnetic moments under pressure", "method": {"name": "r²SCAN, from cells of slightly less and more volume with the shape and atoms relaxed, at 0 K", "program": "dft", "known_error": "In our tests of r²SCAN on three strongly magnetic metals, the net moment's fall with pressure was within 12% of the measured one in two of them, but three times too small in YFe₂, and in 29 crystals whose d ln m/d ln V was 1 or more, another meta-GGA found no magnetic order in half, and typically differed by a factor of two in the rest."}, "notes": ["The remaining notes are on the crystal's structure and ground state.", "r²SCAN puts the magnetic metals Cr, Fe and Co too low in energy beside many of their compounds, so one that has been made can seem unstable, most of all where that element is among its competing phases.", "r²SCAN can give a metal moments that are too large, or that the real one lacks, and can choose the wrong order."], "structure": {"cell": {"a": 5.023, "b": 12.634, "c": 6.683, "beta": 110.87}, "sites": [["Ca", "2a", 0, 0, 0], ["Fe", "2d", 0, 0.5, 0.5], ["Fe", "4e", 0.25, 0.25, 0], ["Al", "2c", 0, 0, 0.5], ["Al", "8j", 0.0955, 0.3853, 0.2181], ["Al", "8j", 0.1714, 0.177, 0.3384]], "relaxed_in": "r²SCAN", "starting_structure": "a calculated one, made by putting other elements into a structure from the Materials Project or the Crystallography Open Database and relaxing it with the learned potential PET-OMat"}, "values": {"log_moment_slope_with_log_volume": 1.71, "hydrostatic_bulk_modulus_GPa": 101}, "ground_state": {"method": "r²SCAN", "program": "dft", "energy_above_hull_meV_per_atom": 1, "magnetic_order": "ferromagnetic"}, "notes_on_the_results": {"notes": ["With 2% less and more volume (steps of 0.02 in ln V), and the shape and atoms relaxed, in the same magnetic order, the pressure changes by +2.11 and −1.93 GPa, which is a bulk modulus of 101 GPa. Each 1% of volume changes a by 0.32%, b by 0.36% and c by 0.31%, and the angles too.", "The integral of the spin density's size, which is 0.58 μB per atom, changes by −3.41% when squeezed and by +3.42% when stretched, so d ln m/d ln V is 1.71. The net moment changes by −0.154 and +0.162 μB per formula unit."]}, "run_times": {"this_property": ["r²SCAN relaxation in a fixed cell, 7 runs (13 atoms, 450 k-points, spin-polarised): from 37 s (2 steps) to 64 s (4 steps) on 16 vCPUs (Intel Xeon), summing to 6.2 min."]}}